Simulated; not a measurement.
{"formula": "Y3MgRhIr2In2", "space_group": "Amm2", "property": "Bader charges", "method": {"name": "r²SCAN, with Bader's analysis of the density", "program": "our DFT code", "known_error": "In our tests on over 100 crystals, our DFT code's and VASP's mean charges of an element differed by 0.01 e in the median, and by about 0.3 e at most, in perchlorates, where our DFT code's match a calculation with all the electrons."}, "notes": ["A Bader charge is not an oxidation state: in a salt it's usually smaller, and in an alloy it also counts how the atoms share the space.", "Our own script averages the atoms' charges, and gives any maximum of the density on a bond between two like atoms of a non-metal or metalloid to those atoms.", "Electrons between the atoms, as in an electride, count as an atom's unless the density has a maximum there.", "The values leave out spin–orbit coupling."], "values": {"mean_charges_e": {"Y": 1.68, "Mg": 1.45, "Rh": -1.88, "Ir": -2.28, "In": -0.02}, "mean_basin_volumes_Å3": {"Y": 15.4, "Mg": 7.0, "Rh": 27.9, "Ir": 32.2, "In": 21.5}}, "structure": {"cell": {"a": 3.959, "b": 12.911, "c": 7.379}, "sites": [["Y", "2a", 0, 0, 0], ["Y", "4d", 0, 0.2084, 0.3911], ["Mg", "2b", 0.5, 0, 0.3488], ["Rh", "2a", 0, 0, 0.5992], ["Ir", "4e", 0.5, 0.1628, 0.0988], ["In", "4e", 0.5, 0.1276, 0.7166]], "relaxed_in": "r²SCAN", "starting_structure": "a calculated one from the Open Quantum Materials Database"}, "ground_state": {"method": "r²SCAN", "program": "our DFT code", "energy_above_hull_meV_per_atom": 13, "magnetic_order": "none"}, "run_times": {"this_property": ["Our DFT code, r²SCAN single point with Bader charges (9 atoms, 480 k-points): 44 s on 4 vCPUs (AMD EPYC)."]}}